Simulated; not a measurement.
{"formula": "Cs2HoTmSe4", "space_group": "P2/m", "property": "relaxed structure and formation energy", "method": {"name": "r²SCAN+rVV10", "program": "our DFT code"}, "notes": ["A learned potential took the relaxation's first steps, and DFT finished it. No distortion of lower symmetry was looked for, except any that an order of spins or orbitals brings, so the crystal may be unstable against one.", "The hull is built from a list of measured and predicted phases of these elements, in the same method. Most of those were relaxed by a learned potential and then loosely by DFT, which in a few left the potential's cell as it was.", "A label such as Cs1 counts that element's sites, in the structure's order.", "The formation energy is relative to bcc Cs, hcp Ho (taken without spin, though weak 5d moments would lower that metal by about 20 meV per atom in r²SCAN with 4f frozen), hcp Tm (taken without spin, though weak 5d moments would lower that metal by about 25 meV per atom in r²SCAN with 4f frozen) and trigonal Se.", "Our list of phases has no other structure of this formula, so none was compared.", "Ho and Tm are calculated as trivalent, with their 4f electrons held in the core, so those moments and levels are left out. Their PAW files are pslibrary's, regenerated with an added f projector that was set by agreement with VASP.", "Holding 4f in the core leaves false steps in formation energy from one lanthanide to the next. The energy above the hull mostly cancels these steps. A frozen 4f shell overstates the lanthanides' contraction. In our r²SCAN tests against measured cells, insulators' volumes were typically 2% too large with Pr or Nd and 1 to 2% too small with Dy to Tm, against 0.5% too large with Y, La or Lu. Tm's empty 4f level may really lie below the conduction band, and narrow the gap.", "The gap in r²SCAN+rVV10 is usually too narrow, unless a real 4f level lies inside it."], "structure": {"cell": {"a": 7.214, "b": 4.166, "c": 8.643, "beta": 106.15}, "sites": [["Cs", "1a", 0, 0, 0], ["Cs", "1e", 0.5, 0.5, 0], ["Ho", "1f", 0, 0.5, 0.5], ["Tm", "1g", 0.5, 0, 0.5], ["Se", "2m", 0.2304, 0, 0.6854], ["Se", "2n", 0.2736, 0.5, 0.3154]], "relaxed_in": "r²SCAN+rVV10", "before_relaxation": {"source": "a calculated one from the Alexandria database", "space_group": "P2/m", "cell": {"a": 7.335, "b": 4.235, "c": 8.711, "beta": 106.3}, "sites": [["Cs", "1a", 0, 0, 0], ["Cs", "1e", 0.5, 0.5, 0], ["Ho", "1f", 0, 0.5, 0.5], ["Tm", "1g", 0.5, 0, 0.5], ["Se", "2m", 0.2298, 0, 0.6843], ["Se", "2n", 0.274, 0.5, 0.3164]]}}, "values": {"formation_energy_eV_per_atom": -2.034, "energy_above_hull_meV_per_atom": 1, "band_gap_eV": 2.09, "gap_is_direct": true, "least_direct_gap_eV": 2.09, "density_g_per_cm3": 6.09, "volume_Å3_per_atom": 31.19, "magnetic_order_without_4f_moments": "none", "dimensions_of_bonding": 3, "is_polar": false, "nearest_neighbours_Å": {"Tm–Se": 2.84, "Ho–Se": 2.86, "Cs–Se": 3.55}, "neighbours": {"Cs1": "6 Se at 3.56 Å", "Cs2": "6 Se at 3.55 Å", "Ho": "6 Se at 2.86 Å [HoSe₆ octahedron, angles 86 to 94°]", "Tm": "6 Se (2 at 2.84 and 4 at 2.85 Å) [TmSe₆ octahedron, angles 86 to 94°]", "Se1": "1 Tm at 2.84 Å, 2 Ho at 2.86 Å and 3 Cs (2 at 3.55 and 1 at 3.56 Å)", "Se2": "2 Tm at 2.85 Å, 1 Ho at 2.86 Å and 3 Cs (1 at 3.55 and 2 at 3.56 Å)"}, "lowest_mixture_of_other_formulas": [{"formula": "CsHoSe2", "space_group": "P6_3/mmc", "share_of_atoms": 0.5, "formation_energy_eV_per_atom": -2.042, "structure_is_by_analogy": true}, {"formula": "CsTmSe2", "space_group": "R-3m", "share_of_atoms": 0.5, "formation_energy_eV_per_atom": -2.029, "structure_is_by_analogy": true}], "energy_above_that_mixture_meV_per_atom": 1}, "notes_on_the_results": {"notes": ["Through its 6 Se, Ho shares edges with 2 Ho and 4 Tm. Through its 6 Se, Tm shares edges with 4 Ho and 2 Tm. That count leaves out Cs.", "No moments survive from a start with parallel spins.", "The band gap is direct, at Γ."], "on_the_method": {"known_error": "On compounds with a large volume per atom in our tests, it missed measured formation enthalpies by 0.06 eV per atom and volumes by 1.7% on average. Its competing phases and elements may have used any of our builds. Put on one zero, their energies agreed within 0.13 meV per atom in nine of ten, but about one magnetic run in fifty ended in another state."}}, "run_times": {"relaxation_and_ground_state": ["The learned potential PET-OMat, first guess at the structure, which DFT may not use (8 atoms): 9 s on 4 vCPUs (AMD EPYC).", "Our DFT code, r²SCAN+rVV10 single point, 2 runs (8 atoms): 13 s (36 k-points, spin-polarised) and 32 s (144 k-points) on 4 vCPUs (Intel Xeon).", "Our DFT code, r²SCAN+rVV10 relaxation (8 atoms, 36 k-points, 5 steps): 41 s on 4 vCPUs (Intel Xeon).", "Our DFT code, r²SCAN+rVV10 single point with band energies (8 atoms, 36 k-points, bands at 96 k-points): 9 s on 16 vCPUs (Intel Xeon).", "Our DFT code, r²SCAN+rVV10 single point with band energies (8 atoms, 36 k-points, bands at 21 k-points): 15 s on 4 vCPUs (Intel Xeon).", "Together these used 9.7 vCPU-minutes."]}}